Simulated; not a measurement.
{"material": "Al2Sc", "structure_type": "C15", "space_group": "Fd-3m (227)", "method": "Plane-wave PAW DFT, on a perfect, fully ordered crystal. r²SCAN, PBEsol and RPBE each relaxed it at 0 K within its space group, and searched its primitive cell for a lower electronic or magnetic state. Each keeps its own lattice. The main method is r²SCAN, whose lattice and moments any further method takes, with no such search. Spin–orbit coupling is left out unless it's named. The linearised Boltzmann equation was solved with harmonic phonons and their couplings from density-functional perturbation theory. It leaves out thermal expansion, anharmonicity, defects, and scattering by other electrons or by spins. A mean resistivity is that of the mean conductivity. A mean free path is the Fermi surface's ρλ over the resistivity, unless it's weighted by the current.", "lab_check": "This method missed its lab check. At room temperature the main method differed from the measured phonon-limited resistivities of 10 compounds by a factor of 1.6 on average (7 too low). Studies of one compound can differ by 70%. It differed from 16 less certain values, most of which include defects' resistance, by a factor of 1.9 on average (15 too low).", "conventional_cell_by_method": {"r²SCAN": {"a_A": 7.557}, "PBEsol": {"a_A": 7.526}, "RPBE": {"a_A": 7.648}}, "primitive_cell_in_r²SCAN": {"vectors_A": [[0.0, 3.7785, 3.7785], [3.7785, 0.0, 3.7785], [3.7785, 3.7785, 0.0]], "fractional_sites": [["Sc", 0.0, 0.0, 0.0], ["Sc", 0.25, 0.25, 0.25], ["Al", 0.625, 0.625, 0.625], ["Al", 0.125, 0.625, 0.625], ["Al", 0.625, 0.125, 0.625], ["Al", 0.625, 0.625, 0.125]]}, "by_method": {"r²SCAN": {"resistivity_uohm_cm": {"295 K": 15.9, "373 K": 20.9, "673 K": 38.7}, "at_295_K": {"mean_free_path_nm": 8.7, "current_weighted_mean_free_path_nm": 9.64}, "on_the_0_K_Fermi_surface": {"electron_phonon_coupling": 0.251, "transport_coupling": 0.265, "log_mean_phonon_meV": 26.4, "squared_plasma_energy_eV2": 17.4}}, "PBEsol": {"resistivity_uohm_cm": {"295 K": 18.4, "373 K": 24.1, "673 K": 44.1}, "at_295_K": {"mean_free_path_nm": 7.5, "current_weighted_mean_free_path_nm": 8.38}, "on_the_0_K_Fermi_surface": {"electron_phonon_coupling": 0.258, "transport_coupling": 0.274, "log_mean_phonon_meV": 25.2, "squared_plasma_energy_eV2": 15.7}}, "RPBE": {"resistivity_uohm_cm": {"295 K": 19.0, "373 K": 24.8, "673 K": 45.2}, "at_295_K": {"mean_free_path_nm": 7.43, "current_weighted_mean_free_path_nm": 8.23}, "on_the_0_K_Fermi_surface": {"electron_phonon_coupling": 0.262, "transport_coupling": 0.277, "log_mean_phonon_meV": 24.3, "squared_plasma_energy_eV2": 15.6}}}, "mean_resistivity_at_295_K": {"range_across_methods_as_percent_of_their_mean": 17.0, "over_copper's_in_the_same_functional": {"r²SCAN": 9.57, "PBEsol": 11.4, "RPBE": 10.2}}, "convergence_in_r²SCAN_at_295_K": {"meshes": {"electrons": [15, 15, 15], "phonons": [3, 3, 3], "scattering": [16, 16, 16]}, "compared_with": "only a scattering mesh of half the divisions", "largest_change_of_the_resistivity_along_an_axis_percent": -0.1}, "run_times": ["r²SCAN relaxation of the crystal, with a search for lower electronic states, in the DFT code (6 atoms): 40 s on 16 vCPUs (AMD EPYC).", "PBEsol relaxation of the crystal, with a search for lower electronic states, in the DFT code (6 atoms): 20 s on 32 vCPUs (AMD EPYC).", "RPBE relaxation of the crystal, with a search for lower electronic states, in the DFT code (6 atoms): 21 s on 32 vCPUs (AMD EPYC).", "r²SCAN phonons and phonon-limited resistivity, in the DFT code, 2 runs (6 atoms): 338 to 526 s each on 32 vCPUs (AMD EPYC).", "PBEsol phonons and phonon-limited resistivity, in the DFT code, 2 runs (6 atoms): 236 to 238 s each on 32 vCPUs (AMD EPYC).", "RPBE phonons and phonon-limited resistivity, in the DFT code, 2 runs (6 atoms): 129 to 204 s each on 32 vCPUs (AMD EPYC)."]}